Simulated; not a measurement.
{"formula": "Pb4Cu(SO4)2(OH)6", "space_group": "P-1", "property": "effective masses", "method": {"name": "r²SCAN without spin–orbit coupling or phonons, as the bare bands' conductivity masses, averaged over each edge's carriers at 300 K", "program": "The DFT code and BoltzTraP2 26.3.1", "known_error": "We have no test on magnets or on bands as narrow as its electrons' and holes', whose masses depend strongly on the functional, and whose real carriers often hop as small polarons."}, "notes": ["A carrier's mass is the harmonic mean over directions.", "The distance to the next band is the least at one k-point, among the states within 0.1 eV of the edge.", "A density-of-states mass is that of one band with both spins which would hold as many carriers.", "The moments are held in their order, which a real crystal may have lost at 300 K. Another order, even of nearly the same energy, can halve or double a heavy mass.", "Values are capped at 50 mₑ. A heavier mass is only rough, and the interpolation's noise can make it far too light.", "Coordinates of k are in the reciprocal axes of the conventional cell.", "The remaining notes are on the crystal's structure and ground state.", "r²SCAN can choose the wrong magnetic order, or give one to a crystal that really has none."], "caution": "Some of these results are doubtful; see the notes after them.", "values": {"electron_mass_mₑ": 37, "electron_masses_by_direction_mₑ": {"at 11° from [011]": 20, "at 12° from a": 44, "at 14° from [01−1]": "over 50"}, "electron_density_of_states_mass_mₑ": 12, "effective_density_of_conduction_states_at_300_K_per_cm3": 1.1e+21, "conduction_bottom_at": "near k = (0.18, 0.33, 0.26)", "distance_to_the_next_conduction_band_of_its_spin_eV": 1.71, "distance_to_the_conduction_bottom_of_the_other_spin_eV": 1.74, "hole_mass_mₑ": 17, "hole_masses_by_direction_mₑ": {"at 7° from the normal to the bc plane": 8.8, "at 5° from [011]": 20, "at 5° from [01−1]": "over 50"}, "hole_density_of_states_mass_mₑ": 9.1, "effective_density_of_valence_states_at_300_K_per_cm3": 6.9e+20, "valence_top_at": "zone-boundary point k = (0.5, 0, 0)", "distance_to_the_next_valence_band_of_its_spin_eV": 0.49, "distance_to_the_valence_top_of_the_other_spin_eV": 0.15}, "structure": {"cell": {"a": 5.816, "b": 7.984, "c": 7.993, "alpha": 112.09, "beta": 97.54, "gamma": 100.16}, "sites": [["Pb", "2i", 0.3699, 0.2549, 0.4885], ["Pb", "2i", 0.4424, 0.7288, 0.9538], ["Cu", "1a", 0, 0, 0], ["H", "2i", 0.157, 0.3432, 0.1953], ["H", "2i", 0.1809, 0.5898, 0.551], ["H", "2i", 0.2178, 0.919, 0.7504], ["S", "2i", 0.0606, 0.7366, 0.2779], ["O", "2i", 0.0836, 0.8085, 0.483], ["O", "2i", 0.1692, 0.5757, 0.2165], ["O", "2i", 0.1906, 0.8847, 0.2301], ["O", "2i", 0.1968, 0.317, 0.8104], ["O", "2i", 0.2102, 0.2312, 0.1861], ["O", "2i", 0.2751, 0.9565, 0.8821], ["O", "2i", 0.3227, 0.564, 0.6041]], "relaxed_in": "r²SCAN", "starting_structure": "a measured one from the Crystallography Open Database"}, "ground_state": {"method": "r²SCAN", "program": "dft", "energy_above_hull_meV_per_atom": 0, "magnetic_order": "ferromagnetic", "kind_of_order_is_decided_in_this_method": false}, "notes_on_the_results": {"notes": ["Electrons, whose edge lies at a point near k = (0.18, 0.33, 0.26): 20.1 mₑ at 11° from [011], 43.9 at 12° from a and 110 at 14° from [01−1], with a harmonic mean of 36.7. Their density-of-states mass, that of one band with both spins which would hold as many carriers as all their valleys do, is 12.1 mₑ. At the edge's own wavevector, the next band of its spin lies 2.52 eV higher. Among the states within 0.1 eV of the edge, that vertical distance falls to about 1.71 eV. The other spin's edge lies about 1.74 eV higher.", "Holes, whose edge lies at the zone-boundary point k = (0.5, 0, 0): 8.84 mₑ at 7° from the normal to the bc plane, 20.4 at 5° from [011] and 79 at 5° from [01−1], with a harmonic mean of 17.2. Their density-of-states mass, that of one band with both spins which would hold as many carriers as all their valleys do, is 9.10 mₑ. At the edge's own wavevector, the next band of its spin lies 0.51 eV lower. Among the states within 0.1 eV of the edge, that vertical distance falls to about 0.49 eV. The other spin's edge lies about 0.15 eV lower.", "HSE06 puts the conduction bottom near k = (0.24, −0.47, 0.07), so the electrons' masses may differ from these.", "HSE06 puts the valence top near k = (−0.25, 0.33, 0.33), so the holes' masses may differ from these.", "The gap of these bands, 2.06 eV, is well under HSE06's, 4.35, but HSE06 can overstate the gaps of such compounds, so either may be the nearer.", "The remaining notes are on the crystal's structure and ground state.", "The magnetic order is undecided, since the lowest states are too close to rank with confidence.", "Without a U, the gap in r²SCAN of a compound with moments on an open d shell can be several times too narrow."]}, "run_times": {"this_property": ["r²SCAN single point with band energies, 5 runs (27 atoms, 140 k-points, spin-polarised): from 26 s (bands at 1 k-point) to 61 s (bands at 320 k-points) on 16 vCPUs (AMD EPYC), summing to 3.7 min.", "BoltzTraP2, band interpolation and Boltzmann transport (27 atoms, 5 bands, 238 irreducible k-points): 4 s on 4 vCPUs (AMD EPYC).", "Together these used 60 vCPU-minutes."]}}